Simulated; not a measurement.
{"formula": "LiSrPuO5", "space_group": "C2/c", "property": "refractive index and optical absorption", "method": {"name": "r²SCAN by independent particles, moved to HSE06's gap, without excitons, local fields, phonons or spin–orbit coupling", "program": "dft", "known_error": "We have no test on magnets, and in our tests on 54 other crystals with direct gaps over 1.2 eV, it missed the refractive index measured below the gap by 3% on average."}, "notes": ["In a magnet one shift for all transitions is crude, and those within an ion's own shell, which colour many such crystals, are missing. With Pu, spin–orbit coupling could lower the edge by anything from almost nothing to about 1.2 eV, and no value from this spectrum is corrected for that. If p, d or f levels of Pu form a band edge, spin–orbit coupling mixes them, which can brighten a weak or forbidden transition, though not one that parity forbids, and can shrink the spread between polarisations. r²SCAN misplaces the f levels of Pu, so the transitions from or to them are unreliable.", "Spin–orbit coupling, which is left out, splits a partly filled f shell, and may change the gap and this spectrum markedly.", "The onsets share the error of HSE06's gap. We have no test on such magnets, and in our tests on four magnetic dioxides of actinides HSE06 missed the measured gap by 0.3 eV on average.", "Coordinates of k are in the reciprocal axes of the conventional cell.", "The remaining notes are on the crystal's structure and ground state.", "A partly filled 5f shell has several states in r²SCAN, and a calculation can end in one that is up to 0.1 eV per atom above the lowest, with another gap and another ranking of the magnetic orders.", "r²SCAN puts the filled 5f levels of plutonium too high and the empty ones too low, so the real gap may be much wider than r²SCAN's, as it was by 1.5 to 2 eV in our tests of three dioxides.", "With spin–orbit coupling a gap in r²SCAN is usually too narrow, so it needn't be nearer the real one than the gap without.", "r²SCAN can choose the wrong magnetic order, or give one to a crystal that really has none."], "caution": "The crystal's structure or ground state is in some doubt; see the notes after the results.", "values": {"refractive_index_at_long_wavelengths": 2.06, "electronic_permittivity": 4.26, "refractive_index_at_589_nm": 2.16, "refractive_index_at_589_nm_by_polarisation": {"along b": 2.15, "at 10° from a": 2.16, "nearly perpendicular to the ab plane": 2.18}, "birefringence_at_long_wavelengths": 0.044, "birefringence_at_589_nm": 0.025, "abbe_number": 13, "onset_of_direct_absorption_at_1_per_μm_eV": 3.37, "onset_above_band_gap_eV": 0.22, "onset_of_direct_absorption_at_10_per_μm_eV": 3.56, "direct_absorption_at_589_nm_per_μm": 0, "efficiency_of_an_ideal_solar_cell_0.5_μm_thick_by_direct_absorption_percent": 1.9}, "structure": {"cell": {"a": 7.013, "b": 9.39, "c": 8.01, "beta": 115.75}, "sites": [["Li", "4e", 0, 0.0549, 0.25], ["Sr", "4e", 0, 0.4225, 0.25], ["Pu", "4c", 0.25, 0.25, 0], ["O", "4e", 0, 0.6818, 0.25], ["O", "8f", 0.0529, 0.1993, 0.0943], ["O", "8f", 0.2463, 0.4457, 0.0864]], "relaxed_in": "r²SCAN", "starting_structure": "a calculated one from the Alexandria database"}, "ground_state": {"method": "r²SCAN", "program": "dft", "energy_above_hull_meV_per_atom": 22, "magnetic_order": "antiferromagnetic"}, "notes_on_the_results": {"notes": ["Every transition is moved up by 1.36 eV, which makes the least direct gap 3.20 eV, as in HSE06. The band gap in HSE06 is 3.15 eV, and without phonons nothing is absorbed between the two.", "The transition across r²SCAN's least direct gap, at the zone-boundary point k = (0, 1, 0), is forbidden or nearly so: its Kane energy 2|p|²/m is under 0.01 eV. No transition at that point up to 3.0 eV higher has a mean Kane energy of 1 eV.", "Some polarisation reaches 1 per μm at 3.35 eV, and at 3.46 eV all of them do, a spread of 0.12 eV. The first polarisation lies at 55° from a and the last at 30° from a, 85° apart.", "Up to 10 eV, the mean ε₂, smoothed by 0.1 eV, has 5 peaks, of which the lowest in energy and the most prominent are 4.6 at 4.3 eV, 5.1 at 7.1 eV, 5.1 at 7.6 eV and 3.2 at 8.8 eV.", "Sunlight (AM1.5G) offers 1.2 mA/cm² above the band gap of 3.15 eV, of which a film 500 nm thick on a mirror, with no reflection at its front, absorbs 0.7. With only the radiative loss of a perfect absorber with that gap, a film's efficiency would be 1.9%.", "The remaining notes are on the crystal's structure and ground state.", "The ground state's moments on plutonium are the spins alone, without the orbital moments that spin–orbit coupling brings. The real moments on plutonium, and their order, may be quite different, or they may vanish."]}, "run_times": {"this_property": ["HSE06 single point with band energies, 2 runs (16 atoms, 30 k-points, spin-polarised): 5.5 min (bands at 6 k-points) and 6.0 min (bands at 4 k-points) on 16 vCPUs (Intel Xeon).", "PBEsol+U single point, 2 runs (16 atoms, 12 k-points, spin-polarised): 13 to 18 s each on 4 vCPUs (Intel Xeon).", "PBEsol+U search for the lowest filling of the orbitals (16 atoms, 12 k-points, spin-polarised, light settings): 14 s on 4 vCPUs (Intel Xeon).", "r²SCAN single point with independent-particle optics, 2 runs (16 atoms, 180 k-points, spin-polarised): 87 s (1 k-point for the optics, 58 empty bands) and 13 min (85 empty bands, k·p interpolation between the k-points) on 16 vCPUs (Intel Xeon).", "Together these used 6.9 vCPU-hours."]}}